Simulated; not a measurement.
{"formula": "YSc2P3", "space_group": "P-3m1", "property": "band gap", "method": {"name": "HSE06, without phonons or spin–orbit coupling", "program": "dft", "known_error": "In our tests HSE06 closed several narrow gaps, of up to 0.3 eV, and an optical one of 0.75 eV. A zero can also be false where the real crystal has a lower symmetry."}, "values": {"band_gap_eV": 0.0}, "structure": {"cell": {"a": 3.851, "c": 9.416}, "sites": [["Y", "1a", 0, 0, 0], ["Sc", "2d", "1/3", "2/3", 0.3396], ["P", "1b", 0, 0, 0.5], ["P", "2d", "1/3", "2/3", 0.8198]], "relaxed_in": "r²SCAN", "starting_structure": "a calculated one from the Open Quantum Materials Database"}, "ground_state": {"method": "r²SCAN", "program": "dft", "energy_above_hull_meV_per_atom": 19, "band_gap_eV": 0.0, "magnetic_order": "none"}, "run_times": {"this_property": ["HSE06 single point (6 atoms, 144 k-points): 9 s on 16 vCPUs (AMD EPYC)."]}}